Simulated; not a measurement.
{"formula": "YF3", "space_group": "P-3c1", "property": "elastic stiffness", "method": {"name": "r²SCAN, from the stresses under strains of about 1% with the atoms relaxed, at 0 K", "program": "dft", "known_error": "In our tests of r²SCAN on semiconductors and insulators without moments, the bulk modulus was typically 6% from the measured one (167 crystals), and the shear modulus 4%, mostly too high (57)."}, "notes": ["The constants are the independent ones, in Voigt's notation, with x along a and y in the plane of a and b.", "The first three moduli are a polycrystal's, as Hill's means of Reuss's and Voigt's bounds, and they give the sound speeds and the Debye temperature. The hydrostatic bulk modulus is a single crystal's, in the limit of zero pressure. The minimum conductivity is Cahill's estimate of what vibrations alone would carry in the same solid fully disordered, at high temperature, and isn't the crystal's.", "An elastically stable crystal can still have unstable vibrations.", "The remaining notes are on the crystal's structure and ground state.", "A real form can lie above another if it is made at high pressure or temperature. DFT can also misrank two forms, as r²SCAN puts rutile above anatase, and hcp Co above bcc.", "The gap of a halide in r²SCAN is typically 25 to 35% too narrow, by our tests."], "values": {"bulk_modulus_GPa": 137, "shear_modulus_GPa": 58.7, "young_modulus_GPa": 154, "poisson_ratio": 0.31, "elastically_stable": true, "elastic_constants_GPa": {"C11": 215, "C12": 104, "C13": 83.0, "C33": 265, "C44": 51.4, "C14": -2.8}, "density_g_per_cm3": 5.28, "hydrostatic_bulk_modulus_GPa": 137, "bulk_modulus_bounds_GPa": [137, 137], "shear_modulus_bounds_GPa": [57.4, 59.9], "universal_anisotropy_index": 0.21, "bulk_over_shear_modulus": 2.34, "young_moduli_along_x_y_z_GPa": [156, 156, 222], "linear_compressibilities_along_x_y_z_per_TPa": [2.57, 2.57, 2.16], "longitudinal_sound_speed_km_per_s": 6.39, "transverse_sound_speed_km_per_s": 3.33, "mean_sound_speed_km_per_s": 3.73, "debye_temperature_K": 492, "minimum_lattice_thermal_conductivity_W_per_m_K": 1.4}, "measured": ["Measured on YF3 (orthorhombic YF3 type, Pnma): density 5.069 g/cm³ (X-ray density, X-ray diffraction).", "Measured on YF3 (orthorhombic, Pnma): density 5 g/cm³."], "structure": {"cell": {"a": 6.765, "c": 6.95}, "sites": [["Y", "6f", 0.3458, 0, 0.25], ["F", "2a", 0, 0, 0.25], ["F", "4d", "1/3", "2/3", 0.1822], ["F", "12g", 0.0675, 0.3742, 0.9211]], "relaxed_in": "r²SCAN", "starting_structure": "a calculated one from the Materials Project"}, "ground_state": {"method": "r²SCAN", "program": "dft", "energy_above_hull_meV_per_atom": 27, "magnetic_order": "none"}, "notes_on_the_results": {"notes": ["The remaining notes are on the crystal's structure and ground state.", "The crystal lies 27 meV per atom above another structure of this formula, a measured one (COD 4124705) in space group Pnma."]}, "run_times": {"this_property": ["r²SCAN relaxation in a fixed cell for the elastic constants, 4 runs (24 atoms, 5×5×5 k-mesh, 4 steps): 13 to 20 s each on 16 vCPUs (AMD EPYC), summing to 65 s."]}}